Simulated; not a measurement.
{"formula": "YMgRh4Sb2", "space_group": "R-3m", "property": "optical response and colour of a metal", "method": {"name": "r²SCAN", "program": "dft", "known_error": "In our tests on 21 metals, its reflectance near 633 nm missed the measured one by 4 percentage points in the median, but by 19 to 28 in copper, TiN and AuAl₂, and in an earlier test by 38 in VN."}, "notes": ["The spectrum is that of independent particles, without local fields or spin–orbit coupling. The free electrons' damping isn't calculated, but taken as 0.1 eV. The transitions between bands are smeared by 0.1 eV, and their lifetimes, which would smooth peaks and dips, are left out.", "A reflectance is a flat surface's at normal incidence, and the colour is that of its mirror reflection in daylight. They and ε are means over polarisations. The film is free-standing and has that mean ε, and the sunlight is AM1.5G. The sphere is far smaller than the wavelength, and a value for a range is a mean over photon energy.", "The lowest plasmon is taken as the first energy at which ε₁ rises through zero with an ε₂ under 2, or under 5 if that zero is sharp. The strongest peak of energy loss can lie far higher. Over 8 eV ε₁ often grazes zero, so the plasmon can be many eV wide, and another zero could have counted. Its energy hasn't been tested against measurement."], "structure": {"cell": {"a": 4.442, "c": 24.512}, "sites": [["Y", "3a", 0, 0, 0], ["Mg", "3b", 0, 0, 0.5], ["Rh", "6c", 0, 0, 0.1312], ["Rh", "6c", 0, 0, 0.3983], ["Sb", "6c", 0, 0, 0.245]], "relaxed_in": "r²SCAN", "starting_structure": "a calculated one from the Alexandria database"}, "values": {"unscreened_plasma_energy_of_free_electrons_eV": 4.11, "least_unscreened_plasma_energy_over_polarisations_eV": 3.7, "polarisation_of_plasmon_and_onset": "across c", "lowest_plasmon_eV": 17.62, "interband_onset_eV": null, "reflectance_percent": {"450 nm": 45, "550 nm": 50, "633 nm": 51, "650 nm": 51}, "permittivity_at_633_nm": {"ε1": -0.06, "ε2": 17}, "interband_ε2": {"0.5 eV": 49, "0.75 eV": 49, "1 eV": 23, "1.25 eV": 19, "1.5 eV": 21, "2 eV": 16, "3 eV": 10, "5 eV": 7.2}, "plasmonic_quality_−ε1/ε2_at_633_nm": 0.0, "colour_CIELAB": {"L*": 76, "a*": 0, "b*": 5, "C*": 5}, "sunlight_absorbed_by_an_opaque_piece_percent": 45, "daylight_through_a_10_nm_film_percent": 30, "width_of_hyperbolic_range_eV": 0.0, "absorption_of_a_small_sphere_in_water_um2_per_um3": {"400 to 700 nm": 19, "700 to 1350 nm": 6.7}, "mean_interband_ε2_from_800_to_2500_nm": 30}, "ground_state": {"method": "r²SCAN", "program": "dft", "energy_above_hull_meV_per_atom": 77, "magnetic_order": "none"}, "notes_on_the_results": {"notes": ["The free electrons' plasma energy is 4.11 eV (4.3 across c and 3.7 along c). The plasmon is given for light polarised across c, where the crystal conducts best. That polarisation's ε₁ first rises through zero at 1.87 eV, but with an ε₂ of 16 that is too damped to count as a plasmon. The lowest zero that is sharp, or has little loss, is the plasmon at 17.62 eV.", "For light polarised across c, the ε₂ of the transitions between bands is already over 1 at 0.3 eV, the lowest energy that is looked at, so no onset is given. A clear window, in which it stays under 1 just above the plasmon, is looked for only where the plasmon lies under 5 eV.", "At 633 nm, by axis, ε is 0.21 + 16i across c and −0.62 + 17i along c.", "Between 0.5 and 5 eV, a small sphere of it in water absorbs with its most prominent peak at 3.92 eV, where its cross-section for each volume is 44 μm² per μm³ and ε is −0.02 + 6.3i for the polarisation that absorbs most. The sphere's plasmon needs ε₁ near −3.5 and a small ε₂.", "From 2.50 eV to 3.51 eV, ε₁ is negative for one polarisation and positive for another, and that is the widest of several such stretches. But to count as hyperbolic it has to be larger in size than ε₂ in both, and no such range is 0.05 eV wide. Within that stretch it comes nearest at 3.10 eV, where ε is 1.1 + 10i across c and −1.0 + 9.3i along c."]}, "run_times": {"this_property": ["r²SCAN single point with independent-particle optics (8 atoms, 500 k-points, 128 bands, k·p interpolation between the k-points): 95 s on 4 vCPUs (AMD EPYC)."]}}